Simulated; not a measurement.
{"formula": "CsTl2SbBr6", "space_group": "R3", "property": "Bader charges", "method": {"name": "r²SCAN+rVV10, with Bader's analysis of the density", "program": "our DFT code", "known_error": "In our tests on over 100 crystals, our DFT code's and VASP's mean charges of an element differed by 0.01 e in the median, and by about 0.3 e at most, in perchlorates, where our DFT code's match a calculation with all the electrons."}, "notes": ["A Bader charge is not an oxidation state: in a salt it's usually smaller, and in an alloy it also counts how the atoms share the space.", "Our own script averages the atoms' charges, and gives any maximum of the density on a bond between two like atoms of a non-metal or metalloid to those atoms.", "The values leave out spin–orbit coupling.", "The remaining notes are on the crystal's structure and ground state.", "Without spin–orbit coupling, the gap in r²SCAN+rVV10 of a halide of Tl or Pb is typically about 10% too narrow.", "With spin–orbit coupling a gap in r²SCAN+rVV10 is usually too narrow, so it needn't be nearer the real one than the gap without."], "structure": {"cell": {"a": 8.277, "c": 20.14}, "sites": [["Cs", "3a", 0, 0, 0], ["Tl", "3a", 0, 0, 0.2067], ["Tl", "3a", 0, 0, 0.7358], ["Sb", "3a", 0, 0, 0.5256], ["Br", "9b", 0.0636, 0.3698, 0.1147], ["Br", "9b", 0.0886, 0.7041, 0.2801]], "relaxed_in": "r²SCAN+rVV10", "starting_structure": "a calculated one from the Alexandria database"}, "values": {"mean_charges_e": {"Cs": 0.85, "Tl": 0.69, "Sb": 1.45, "Br": -0.61}, "mean_basin_volumes_Å3": {"Cs": 39.3, "Tl": 34.0, "Sb": 20.8, "Br": 41.5}}, "ground_state": {"method": "r²SCAN+rVV10", "program": "our DFT code", "energy_above_hull_meV_per_atom": 87, "magnetic_order": "none"}, "notes_on_the_results": {"notes": ["The basins leave out 5% of the cell, where the density is under 0.001 electrons per bohr³."]}, "run_times": {"this_property": ["Our DFT code, r²SCAN+rVV10 single point with Bader charges (10 atoms, 98 k-points): 50 s on 4 vCPUs (Intel Xeon)."]}}